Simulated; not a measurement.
{"formula": "Na3AuO2", "space_group": "P4_2/mnm", "property": "phonon spectrum", "method": {"name": "harmonic phonons by finite displacements in r²SCAN", "program": "The DFT code for the forces and phonopy 4.13 for the interpolation, with our own scripts for the force constants and sums", "known_error": "In our tests of r²SCAN on insulators without moments, the highest optical frequency at Γ, without any longitudinal shift, was typically 1.3% from the measured one (91 crystals) and the entropy at 298 K 1.2% (62), with nine in ten within about 6 and 4%, but one soft polar mode was 30% too low."}, "notes": ["The force constants are from frozen waves at 6 distinct wavevectors, on a superlattice that is at least 9 Å across.", "The LO–TO splitting is from Born charges and ε∞ found by perturbation theory with r²SCAN.", "The optical frequencies at Γ are without the shift of the longitudinal modes.", "On a superlattice under 10 Å across the displacements may be off by 5% or more, since it has few of the long waves on which they rest.", "The sums over the modes are given whether or not the crystal survives to each temperature, and leave out anharmonicity and thermal expansion.", "An instability between the calculated wavevectors could be missed, as could a weak one to a uniform strain.", "The Debye temperature is that of a Debye spectrum with the same mean frequency, and can lie far from the usual one, which rests on the sound waves.", "The dispersion's lines are in the reciprocal axes of the conventional cell, and run from Γ up to the wave that doubles the primitive cell. A point with * is interpolated, which is least sure for the lowest branches, and can make a real mode imaginary. At ζ = 0 the longitudinal modes have their shift for that direction. On a superlattice under 10 Å across, a low mode with * can be off by half or more, as one was in our test of HfVGe.", "The values leave out spin–orbit coupling.", "The remaining notes are on the crystal's structure and ground state.", "In our tests on compounds of Rh, Ir, Pd, Pt or Au with oxygen or a halogen, the gap in r²SCAN was typically 30 to 50% narrower than HSE06's, which may itself be too wide."], "values": {"has_imaginary_modes": false, "highest_frequency_cm-1": 619, "optical_frequencies_at_gamma_cm-1": [58, 58, 63, 64, 67, 68, 68, 68, 73, 76, 79, 79, 88, 93, 104, 104, 104, 116, 143, 143, 143, 144, 149, 150, 150, 158, 158, 166, 178, 178, 182, 182, 191, 196, 196, 196, 204, 222, 228, 230, 239, 240, 242, 253, 253, 328, 336, 336, 336, 336, 344, 355, 356, 359, 361, 361, 368, 378, 378, 400, 400, 536, 549, 549, 599, 600, 600, 603, 609], "highest_longitudinal_frequency_at_gamma_cm-1": 619, "frequencies_at_zone_boundary_cm-1": {"X": [27, 27, 46, 46, 59, 59, 61, 61, 66, 66, 76, 76, 76, 76, 90, 90, 99, 99, 114, 114, 114, 114, 129, 129, 147, 147, 161, 161, 167, 167, 172, 172, 179, 179, 182, 182, 196, 196, 217, 217, 232, 232, 233, 233, 242, 242, 253, 253, 324, 324, 331, 331, 339, 339, 359, 359, 361, 361, 365, 365, 380, 380, 410, 410, 543, 543, 595, 595, 601, 601, 612, 612], "M": [28, 28, 33, 33, 47, 47, 54, 54, 69, 69, 75, 75, 82, 82, 90, 90, 109, 109, 116, 116, 118, 118, 122, 122, 149, 149, 157, 157, 176, 176, 176, 176, 179, 179, 183, 183, 204, 204, 218, 218, 231, 231, 232, 232, 236, 236, 242, 242, 320, 320, 334, 334, 335, 335, 361, 361, 363, 363, 375, 375, 376, 376, 403, 403, 546, 546, 594, 594, 604, 604, 606, 606], "Z": [49, 49, 56, 56, 67, 67, 69, 69, 69, 69, 81, 81, 85, 85, 102, 102, 107, 107, 107, 107, 144, 144, 150, 150, 170, 170, 181, 181, 181, 181, 184, 184, 196, 196, 199, 199, 208, 208, 215, 215, 253, 253, 259, 259, 270, 270, 287, 287, 294, 294, 305, 305, 313, 313, 338, 338, 350, 350, 363, 363, 380, 380, 401, 401, 544, 544, 566, 566, 589, 589, 594, 594], "R": [52, 52, 58, 58, 66, 66, 69, 69, 70, 70, 72, 72, 94, 94, 99, 99, 107, 107, 109, 109, 135, 135, 149, 149, 173, 173, 175, 175, 190, 190, 191, 191, 199, 199, 202, 202, 204, 204, 212, 212, 252, 252, 259, 259, 270, 270, 275, 275, 299, 299, 307, 307, 327, 327, 339, 339, 339, 339, 359, 359, 380, 380, 404, 404, 554, 554, 556, 556, 591, 591, 593, 593], "A": [60, 60, 63, 63, 67, 67, 68, 68, 72, 72, 72, 72, 88, 88, 94, 94, 107, 107, 109, 109, 115, 115, 164, 164, 168, 168, 187, 187, 189, 189, 189, 189, 197, 197, 205, 205, 205, 205, 206, 206, 260, 260, 262, 262, 270, 270, 270, 270, 290, 290, 313, 313, 327, 327, 329, 329, 341, 341, 363, 363, 378, 378, 408, 408, 542, 542, 568, 568, 591, 591, 593, 593]}, "dispersion_cm-1": {"(ζ, 0, 0)": {"ζ = 0": [0, 0, 0, 58, 58, 63, 64, 67, 68, 68, 70, 73, 76, 79, 79, 88, 93, 104, 104, 107, 115, 143, 143, 144, 149, 149, 150, 158, 158, 166, 166, 178, 178, 182, 183, 191, 196, 196, 197, 204, 222, 228, 230, 239, 240, 242, 253, 262, 328, 336, 336, 336, 336, 344, 355, 356, 359, 361, 361, 368, 378, 379, 400, 419, 536, 549, 591, 599, 600, 603, 609, 619], "ζ = 1/4*": [13, 25, 33, 44, 58, 58, 64, 64, 69, 71, 72, 73, 75, 78, 88, 92, 93, 102, 103, 111, 115, 133, 133, 135, 143, 154, 155, 160, 164, 165, 172, 174, 177, 181, 182, 185, 196, 196, 210, 211, 224, 226, 236, 238, 240, 242, 255, 256, 329, 329, 331, 334, 337, 343, 356, 358, 360, 361, 362, 367, 379, 380, 403, 417, 539, 547, 592, 598, 599, 604, 609, 617], "ζ = 1/2": [27, 27, 46, 46, 59, 59, 61, 61, 66, 66, 76, 76, 76, 76, 90, 90, 99, 99, 114, 114, 114, 114, 129, 129, 147, 147, 161, 161, 167, 167, 172, 172, 179, 179, 182, 182, 196, 196, 217, 217, 232, 232, 233, 233, 242, 242, 253, 253, 324, 324, 331, 331, 339, 339, 359, 359, 361, 361, 365, 365, 380, 380, 410, 410, 543, 543, 595, 595, 601, 601, 612, 612]}, "(ζ, ζ, 0)": {"ζ = 0": [0, 0, 0, 58, 58, 63, 64, 67, 68, 68, 70, 73, 76, 79, 79, 88, 93, 104, 104, 107, 115, 143, 143, 144, 149, 149, 150, 158, 158, 166, 166, 178, 178, 182, 183, 191, 196, 196, 197, 204, 222, 228, 230, 239, 240, 242, 253, 262, 328, 336, 336, 336, 336, 344, 355, 356, 359, 361, 361, 368, 378, 379, 400, 419, 536, 549, 591, 599, 600, 603, 609, 619], "ζ = 1/4*": [17, 17, 39, 51, 55, 56, 59, 61, 64, 71, 73, 75, 76, 80, 89, 91, 101, 103, 103, 112, 116, 122, 128, 130, 153, 154, 157, 163, 166, 169, 170, 173, 179, 181, 183, 183, 198, 200, 208, 216, 224, 228, 236, 237, 240, 241, 252, 252, 322, 328, 330, 335, 335, 341, 358, 361, 362, 362, 366, 368, 377, 380, 402, 414, 540, 547, 591, 598, 599, 605, 606, 616], "ζ = 1/2": [28, 28, 33, 33, 47, 47, 54, 54, 69, 69, 75, 75, 82, 82, 90, 90, 109, 109, 116, 116, 118, 118, 122, 122, 149, 149, 157, 157, 176, 176, 176, 176, 179, 179, 183, 183, 204, 204, 218, 218, 231, 231, 232, 232, 236, 236, 242, 242, 320, 320, 334, 334, 335, 335, 361, 361, 363, 363, 375, 375, 376, 376, 403, 403, 546, 546, 594, 594, 604, 604, 606, 606]}, "(0, 0, ζ)": {"ζ = 0": [0, 0, 0, 58, 58, 63, 64, 67, 68, 68, 68, 73, 76, 79, 79, 88, 104, 104, 104, 115, 123, 143, 143, 144, 144, 149, 150, 150, 158, 158, 166, 178, 178, 182, 182, 191, 196, 196, 196, 204, 222, 228, 230, 239, 240, 242, 253, 253, 328, 336, 336, 336, 336, 344, 356, 359, 361, 361, 368, 378, 379, 400, 400, 400, 536, 549, 549, 599, 600, 600, 603, 609], "ζ = 1/4*": [28, 28, 57, 62, 62, 65, 66, 66, 67, 72, 73, 77, 82, 82, 92, 104, 105, 105, 113, 114, 131, 141, 141, 152, 152, 154, 166, 177, 177, 178, 182, 182, 185, 194, 195, 198, 205, 205, 211, 211, 214, 216, 225, 234, 258, 259, 259, 278, 317, 317, 323, 325, 329, 329, 344, 355, 355, 355, 364, 379, 380, 390, 400, 400, 544, 547, 547, 593, 593, 594, 597, 598], "ζ = 1/2": [49, 49, 56, 56, 67, 67, 69, 69, 69, 69, 81, 81, 85, 85, 102, 102, 107, 107, 107, 107, 144, 144, 150, 150, 170, 170, 181, 181, 181, 181, 184, 184, 196, 196, 199, 199, 208, 208, 215, 215, 253, 253, 259, 259, 270, 270, 287, 287, 294, 294, 305, 305, 313, 313, 338, 338, 350, 350, 363, 363, 380, 380, 401, 401, 544, 544, 566, 566, 589, 589, 594, 594]}}, "density_of_states": {"bin_width_cm-1": 40, "percent_of_modes": [1, 16, 12, 6, 15, 11, 6, 4, 10, 6, 3, 0, 0, 3, 7, 1]}, "mean_frequency_cm-1": 240, "mean_frequency_by_element_cm-1": {"Na": 193, "Au": 90, "O": 385}, "debye_temperature_of_the_mean_frequency_K": 461, "widest_gap_cm-1": 117, "branch_groups": [{"branches": 64, "range_cm-1": [0, 419], "kinetic_energy_percent": {"Na": 56, "O": 26, "Au": 18}}, {"branches": 8, "range_cm-1": [536, 619], "kinetic_energy_percent": {"O": 94}}], "zero_point_energy_meV_per_atom": 44.7, "vibrational_free_energy_meV_per_atom": {"50 K": 44, "100 K": 41, "200 K": 24, "298 K": -1, "600 K": -120, "1000 K": -335}, "vibrational_entropy_J_per_K_mol_atoms": {"50 K": 3.5, "100 K": 9.8, "200 K": 20.8, "298 K": 29.0, "600 K": 45.2, "1000 K": 57.6}, "isochoric_heat_capacity_J_per_K_mol_atoms": {"50 K": 6.1, "100 K": 12.5, "200 K": 19.1, "298 K": 21.7, "600 K": 24.0, "1000 K": 24.6}, "isochoric_specific_heat_at_298_K_J_per_g_K": 0.437, "mean_on_site_force_constant_N_per_m": {"Na": 60, "Au": 204, "O": 162}, "rms_displacement_along_one_axis_at_298_K_Å": {"Na": 0.14, "Au": 0.106, "O": 0.112}, "rms_displacement_along_one_axis_at_0_K_Å": {"Na": 0.069, "Au": 0.037, "O": 0.061}, "rms_displacement_by_axis_at_298_K_Å": {"Na": {"c": 0.147, "perpendicular to c": 0.137}, "Au": {"c": 0.108, "perpendicular to c": 0.105}, "O": {"c": 0.116, "perpendicular to c": 0.11}}}, "structure": {"cell": {"a": 9.655, "c": 4.566}, "sites": [["Na", "4f", 0.1561, 0.1561, 0], ["Na", "8i", 0.1507, 0.4857, 0], ["Au", "4g", 0.1672, 0.8328, 0], ["O", "8i", 0.0167, 0.6898, 0]], "relaxed_in": "r²SCAN", "starting_structure": "a calculated one from the Materials Project"}, "ground_state": {"method": "r²SCAN", "program": "dft", "energy_above_hull_meV_per_atom": 0, "magnetic_order": "none"}, "notes_on_the_results": {"notes": ["The zone's boundary is listed only where a wave doubles the cell. The softest mode there has 61% of its kinetic energy on Au, 25% on Na and 14% on O, and moves the atoms mostly along c."]}, "run_times": {"this_property": ["r²SCAN single point (24 atoms, 64 k-points): 27 s on 4 vCPUs (AMD EPYC).", "r²SCAN single point, 49 runs: from 18 s (24 atoms, 64 k-points) to 54 s (48 atoms, 32 k-points) on 16 vCPUs (AMD EPYC), summing to 30 min.", "r²SCAN DFPT permittivity and Born charges with their ground state (24 atoms, 32 k-points, further k-points of its own for the field's response): 36 s on 16 vCPUs (AMD EPYC).", "phonopy, phonon spectrum and thermal properties from given force constants (24 atoms): 3 s on 4 vCPUs (AMD EPYC).", "phonopy, phonon density of states from given force constants (24 atoms): 2 s on 4 vCPUs (AMD EPYC).", "phonopy, phonon dispersion from given force constants (24 atoms): 2 s on 4 vCPUs (AMD EPYC).", "Together these used 8.3 vCPU-hours."]}}